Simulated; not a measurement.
{"formula": "Bi3TaO7", "space_group": "P-1", "property": "point defect", "of": {"defect": "interstitial Ta"}, "method": {"name": "r²SCAN supercell at one k-point, searched from several starting structures in PBEsol, relaxed in VASP, given its energies by single points in our DFT code, corrected for its size, and set against HSE06's band edges", "program": "VASP 6.6.1 for the supercells' structures, with our DFT code for their energies, our DFT code for the band edges and the permittivity, and pydefect 0.10.1 for the correction", "known_error": "This sort of defect wasn't checked systematically, but donors' levels deeper than 0.1 eV were 0.4 eV from measured ones on average, and anion vacancies' 0.6 eV; formation energies were 0.5 eV off for Schottky and Frenkel pairs, nearly all in halides, and a like calculation of neutral oxygen vacancies was 0.8 eV off. All those tests but the oxygen vacancies' had VASP's energies for the supercells, and not our DFT code's. The cells weren't relaxed again in our DFT code, which would usually change the energies only slightly."}, "notes": ["Charges from +5 to +1 were calculated, in a supercell of 66 atoms whose images lie 10.0 Å apart. There, at one mean-value k-point, away from Γ, VASP relaxed 30 defect structures with PBEsol, and then, with r²SCAN, the best at each charge that the defect held. A relaxation stops, often at its first step in the second functional, once it is predicted to gain under 4 meV more in the first or 8 meV in the second, and that gain is counted. One that runs out of steps may have up to 50 meV left. The size correction (after Kumagai and Oba) uses a static permittivity of 40 to 120 by axis.", "Each charge's spin was chosen at a k-point that splits degenerate levels, and in PBEsol unless another came close there, so a higher one may be the true one. Only its likeliest places were calculated, so a lower one may have been missed. Only the nearest neighbours are listed, so longer bonds may be left out. In such a compound of Bi and Ta, HSE06's gap may be too wide as well as too narrow, and the levels' depths err with it. The edges' error also passes into the formation energies of charged states, and of those with a shallow or localised carrier.", "The remaining notes are on the crystal's structure and ground state.", "With spin–orbit coupling a gap in r²SCAN is usually too narrow, so it needn't be nearer the real one than the gap without."], "caution": "Some of these results are doubtful; see the notes after them.", "structure": {"cell": {"a": 6.668, "b": 6.979, "c": 7.626, "alpha": 73.2, "beta": 88.99, "gamma": 75.71}, "sites": [["Bi", "2i", 0.2596, 0.4903, 0.3798], ["Bi", "2i", 0.267, 0.5361, 0.8718], ["Bi", "2i", 0.4866, 0.0135, 0.7562], ["Ta", "1a", 0, 0, 0], ["Ta", "1b", 0, 0, 0.5], ["O", "2i", 0.0894, 0.9333, 0.7672], ["O", "2i", 0.1055, 0.6987, 0.1249], ["O", "2i", 0.1008, 0.6979, 0.5294], ["O", "2i", 0.2748, 0.0418, 0.4347], ["O", "2i", 0.2743, 0.0522, 0.0319], ["O", "2i", 0.4734, 0.3346, 0.1298], ["O", "2i", 0.4743, 0.3807, 0.689]], "relaxed_in": "r²SCAN", "starting_structure": "a guess, made by putting other elements into another crystal's structure, and relaxing or resizing it with learned potentials"}, "values": {"host_band_gap_eV": 3.73, "stable_charges": [5, 3, 1], "further_charges_may_be_stable": true, "transition_levels": [{"charges": "+5/+3", "above_valence_band_eV": 2.28, "below_conduction_band_eV": 1.44}, {"charges": "+3/+1", "above_valence_band_eV": 2.66, "below_conduction_band_eV": 1.07}], "formation_energy_with_fermi_level_at_valence_band_top_eV": {"+5": -6.0, "+4": -3.57, "+3": -1.44, "+2": 1.64, "+1": 3.88}, "formation_energy_with_fermi_level_in_mid_gap_eV": 3.31, "growth_for_these_energies": {"favours_the_defect": "most", "chemical_potentials_from_elements_at_0_K_eV": {"Ta": -5.96}, "in_equilibrium_with": ["elemental Bi", "solid Bi₄Ta₂O₁₁ from the Materials Project"]}, "opposite_growth": {"chemical_potentials_from_elements_at_0_K_eV": {"Ta": -8.7}, "in_equilibrium_with": ["O₂ gas at 1000 K and 1 bar", "solid Bi₂O₃ from the Materials Project"], "adds_to_formation_energy_eV": 2.74}}, "ground_state": {"method": "r²SCAN", "program": "our DFT code", "energy_above_hull_meV_per_atom": 0, "magnetic_order": "none"}, "notes_on_the_results": {"notes": ["Aligned by the mean electrostatic potential, HSE06's valence-band top lies 0.49 eV below r²SCAN's, and its conduction-band bottom 0.25 eV above r²SCAN's, whose gap is 2.98 eV with the supercell's settings. These values leave out spin–orbit coupling, which narrows the ground state's gap by 0.37 eV. Unless it is said below, a deep level stays put while those edges move, so its depth changes by that edge's shift.", "The formation energies and levels are from single points in our DFT code with r²SCAN, at the same k-point, on the structures that VASP relaxed: the perfect cell's and the defect's at charges of +5, +4, +3, +2 and +1. The elements' energies are our DFT code's too, as the chemical potentials are. The structures, the spins, the orbitals that decide which states count, the band masses and the relaxation that follows a capture are VASP's. So are r²SCAN's own gap and band edges above.", "The level (+5/+3) takes more than one electron at once (negative U), and there the charge +4 lies 0.15 eV higher. The level (+3/+1) takes more than one electron at once (negative U), and there the charge +2 lies 0.42 eV higher. It isn't known whether the defect can turn negative.", "At a charge of +3, it has 6 O at 1.91 to 2.18 Å, and one Bi atom has moved 3.0 Å away from it. At a charge of +1, it has 6 O at 1.90 to 2.15 Å, and one Bi atom has moved 3.1 Å away from it. At a charge of +5, it has 5 O at 1.86 to 2.07 Å, and 3 Bi atoms have moved 0.6 to 0.8 Å away from it.", "From its element at 0 K, whatever else that would form, it costs 5.96 eV less.", "At a charge of +3 the defect can capture a hole from the valence-band top, which frees 2.13 eV. Its luminescence isn't settled, since the runs of the two charges have the added atom or a neighbour in quite different places, which may be other forms, or only other sites of the same kind, so these numbers are only for information. The atoms then move, and give 1.00 eV to phonons, so the emission peaks at 1.13 eV. Of that relaxation, 0.03 eV is the correction for the cell's size, mostly for the ions' polarisation beyond it. The motion and its forces are only those within the cell. By the forces that set off that motion, the phonons' mean energy is 25 meV, and so the Huang–Rhys factor is 39. That makes the band 0.37 eV wide at half its height in the cold, and 0.56 eV at 300 K. The two states' parabolas cross 0.32 eV up, which is the classical barrier to capture without light. Any error in HSE06's gap passes into these energies. This capture is at the level (+4/+3), 2.13 eV above the valence-band top and 1.59 eV below the conduction-band bottom. That isn't among the levels above, since the state at a charge of +4 misses being stable by 0.15 eV where it comes nearest. In that state, with one unpaired electron and 59% of the atoms' spin on one Bi, it has 5 O at 1.86 to 2.02 Å, and 2 Bi atoms have moved 0.8 to 1.0 Å away from it. The atoms' path between the two charges isn't known, so the phonons' energy, the Huang–Rhys factor and the barrier can't be trusted. This isn't the light of a transition within Ta's own d or f shells, which wasn't calculated. The hole is taken from its band's edge, though by this method it first traps itself in this crystal, by 0.36 eV, which would lower the zero-phonon line by as much. In our tests in GaN, this method's emission peaks were 0.15 to 0.9 eV too low.", "At a charge of +5 and +1 at least one starting structure didn't settle, or rearranged the whole cell, and is left out. Where Ta has a partly filled d or f shell, its levels are less sure, since r²SCAN misplaces such a shell. At a charge of +5 the correction for the cell's size is 1.3 eV. It takes the charge as a point, and hasn't been tested here at so high a charge, so what rests on that state is less sure than usual. At charges of +5, +3 and +1, eleven of the structures began with this Ta exchanged with a nearby Bi. Low-lying results were relaxed at neighbouring charges too. At least one of those runs didn't settle, or rearranged the whole cell, and is left out. The promising ones were relaxed with r²SCAN too, and were to count only where they lay over 0.05 eV below the best other structure. In VASP's runs with r²SCAN, those led to a lower structure than the rest of the search did, by 0.38 eV at +3 and 0.25 eV at +1. At +3 and +1 this Ta has taken the place of one Bi, and lies 0.25 Å from that site. So the defect is there really Ta on Bi's site, with an interstitial Bi 3.25 to 3.33 Å away. At +3 that Bi has 3 O at 2.18 to 2.32 Å. At +3 that Bi is bonded to one of the host's Bi, at 2.94 Å. At +1 that Bi is bonded to one of the host's Bi, at 2.98 Å. No barrier between the forms was calculated, so a higher one may persist, with other levels. With a shallow or a trapped carrier, the defect keeps the form that it has at the charge which binds that carrier. Not every stable charge has that form, and a level between two forms holds only in equilibrium, since the atoms have to change places. Once this Ta has the site of one Bi, and that atom lies about 4.0 Å away or more, the two are taken as separate defects, and aren't counted here. Those may together cost less.", "These further numbers aren't settled. With a calculated band mass of 1.5 free-electron masses, a hydrogen-like model would bind the electron at a charge of 0 by under 0.01 eV.", "No charge more negative than +1 was calculated. The defect may rearrange again to take more carriers, so which of those are stable isn't known.", "These numbers aren't settled, and are only for information. With the Fermi level at the valence-band top, the formation energy came out at 7.60 eV or less at a charge of 0. A bound isn't a run's energy, but that of the next charge with a weakly bound carrier added.", "O₂ is taken as no richer than at 1000 K and 1 bar, and all else is at 0 K. With the Fermi level less than 1.20 eV above the valence-band top its energy is below zero, so it would form until it had pushed the Fermi level back.", "The remaining notes are on the crystal's structure and ground state.", "Learned potentials relaxed some other structures of this formula and put them higher, and DFT didn't calculate them, so one may still be lower.", "Without spin–orbit coupling, a wide gap in r²SCAN of an oxide of Bi is typically within about 10% of the measured edge of absorption."]}, "run_times": {"this_property": ["Our DFT code, r²SCAN single point, 7 runs: from 17 s (66 atoms, 1 k-point) to 2.4 min (67 atoms, 1 k-point, spin-polarised, charged cell) on 4 vCPUs, summing to 6.5 min.", "Our DFT code, HSE06 single point with band energies (22 atoms, 18 k-points, bands at 5 k-points): 1.8 min on 16 vCPUs (AMD EPYC).", "Our DFT code, r²SCAN single point with band energies (22 atoms, 75 k-points, bands at 4 k-points): 15 s on 16 vCPUs (Intel Xeon).", "Our DFT code, r²SCAN DFPT Γ-point phonons, permittivity and Born charges with their ground state (22 atoms, 36 k-points, further k-points of its own for the field's response): 92 s on 16 vCPUs (AMD EPYC).", "Our DFT code, r²SCAN DFPT Γ-point phonons with their ground state (22 atoms, 120 k-points): 3.4 min on 16 vCPUs (AMD EPYC).", "pydefect, finite-size charge corrections, 40 runs: 2 to 5 s each on 4 vCPUs, summing to 2.0 min.", "Its runs, timed or not, include those on the perfect crystal, and any on an element, but not those behind its hull of competing phases."]}}